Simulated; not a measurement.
{"formula": "Ba(SCN)Cl", "space_group": "P2_1/m", "property": "refractive index and optical absorption", "method": {"name": "r²SCAN by independent particles, moved to HSE06's gap, without excitons, local fields, phonons or spin–orbit coupling", "program": "dft", "known_error": "In our tests on 54 crystals with direct gaps over 1.2 eV, it missed the refractive index measured below the gap by 3% on average, while Abbe numbers were about a quarter too high, and absorption near the edge was often only half the measured."}, "notes": ["Local fields, which are strong in a molecule or a molecular ion, would lower the index most along its bonds, and can halve the birefringence.", "Coordinates of k are in the reciprocal axes of the conventional cell.", "The remaining notes are on the crystal's structure and ground state.", "The gap in r²SCAN is typically 20 to 30% too narrow, by our tests."], "values": {"refractive_index_at_long_wavelengths": 1.85, "electronic_permittivity": 3.43, "refractive_index_at_589_nm": 1.9, "refractive_index_at_589_nm_by_polarisation": {"at 25° from c": 1.73, "along b": 1.74, "at 15° from a": 2.18}, "birefringence_at_long_wavelengths": 0.399, "birefringence_at_589_nm": 0.445, "abbe_number": 29, "onset_of_direct_absorption_at_1_per_μm_eV": 5.51, "onset_above_band_gap_eV": 0.25, "onset_of_direct_absorption_at_10_per_μm_eV": 5.64, "direct_absorption_at_589_nm_per_μm": 0, "efficiency_of_an_ideal_solar_cell_0.5_μm_thick_by_direct_absorption_percent": 0.0}, "structure": {"cell": {"a": 5.885, "b": 4.647, "c": 8.723, "beta": 99.24}, "sites": [["Ba", "2e", 0.2101, 0.25, 0.3007], ["C", "2e", 0.3965, 0.25, 0.8461], ["N", "2e", 0.5806, 0.25, 0.8102], ["S", "2e", 0.1413, 0.25, 0.8959], ["Cl", "2e", 0.7472, 0.25, 0.4494]], "relaxed_in": "r²SCAN", "starting_structure": "a measured one from the Crystallography Open Database"}, "ground_state": {"method": "r²SCAN", "program": "dft", "energy_above_hull_meV_per_atom": 80, "magnetic_order": "none"}, "notes_on_the_results": {"notes": ["Every transition is moved up by 0.74 eV, which makes the least direct gap 5.38 eV, as in HSE06. The band gap in HSE06 is 5.25 eV, and without phonons nothing is absorbed between the two.", "The transition across r²SCAN's least direct gap, at the zone-boundary point k = (0.5, 0, 0), is forbidden or nearly so: its Kane energy 2|p|²/m is under 0.01 eV. The first transition at that point whose mean Kane energy is 1 eV or more lies 0.49 eV higher.", "Some polarisation reaches 1 per μm at 5.50 eV, and at 5.62 eV all of them do, a spread of 0.12 eV. The first polarisation lies at 24° from a and the last along b, 90° apart.", "Up to 12 eV, the mean ε₂, smoothed, has peaks of 6.4 at 5.8 eV, 5.7 at 6.4 eV, 3.7 at 8.7 eV and 3.2 at 11.4 eV.", "The onsets share the error of HSE06's gap. In our tests on crystals other than halides to which it gave 4 to 6 eV, HSE06 missed 14 measured band gaps by 0.4 eV on average, nearly always too narrow, and 28 edges of absorption by as much, either way."]}, "run_times": {"this_property": ["HSE06 single point with band energies (10 atoms, 24 k-points, bands at 8 k-points): 11 s on 16 vCPUs (AMD EPYC).", "r²SCAN single point with independent-particle optics, 2 runs (10 atoms, 72 k-points): 14 s (1 k-point for the optics, 36 empty bands) and 7.0 min (54 empty bands) on 4 vCPUs (AMD EPYC).", "Together these used 32 vCPU-minutes."]}}